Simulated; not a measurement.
{"formula": "Ta4W", "space_group": "I4/m", "property": "Bader charges", "method": {"name": "r²SCAN, with Bader's analysis of the density", "program": "our DFT code", "known_error": "In our tests on over 100 crystals, our DFT code's and VASP's mean charges of an element differed by 0.01 e in the median, and by about 0.3 e at most, in perchlorates, where our DFT code's match a calculation with all the electrons."}, "notes": ["A Bader charge is not an oxidation state: in a salt it's usually smaller, and in an alloy it also counts how the atoms share the space.", "Our own script averages the atoms' charges, and gives any maximum of the density on a bond between two like atoms of a non-metal or metalloid to those atoms.", "Electrons between the atoms, as in an electride, count as an atom's unless the density has a maximum there.", "The values leave out spin–orbit coupling."], "structure": {"cell": {"a": 7.349, "c": 3.255}, "sites": [["Ta", "8h", 0.2077, 0.406, 0], ["W", "2a", 0, 0, 0]], "relaxed_in": "r²SCAN", "starting_structure": "a calculated one from the Alexandria database"}, "values": {"mean_charges_e": {"Ta": 0.22, "W": -0.87}, "mean_basin_volumes_Å3": {"Ta": 17.1, "W": 19.7}}, "ground_state": {"method": "r²SCAN", "program": "our DFT code", "energy_above_hull_meV_per_atom": 1, "magnetic_order": "none"}, "run_times": {"this_property": ["Our DFT code, r²SCAN single point with Bader charges (5 atoms, 1,029 k-points): 34 s on 4 vCPUs (AMD EPYC)."]}}